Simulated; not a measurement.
{"property": "hyperfine couplings of a paramagnetic defect, as ESR and ENDOR would see them", "host": "silicon", "formula": "Si", "defect": "Bi on a site of Si next to C on a site of Si", "symbol": "Bi_Si–C_Si", "charge": 0, "spin_S": "1/2", "method": "Every coupling is calculated by DFT, and not measured, in the plane-wave PAW program VASP 6.6.1 (a patched build), with the tensors as in Szász, Hornos, Marsman and Gali (Phys. Rev. B 88, 075202). Each is under its method's name: the screened hybrid HSE06; DD-PBE0, an unscreened hybrid with a share of 1/ε∞ = 0.089 of exact exchange (with ε∞ from HSE06 in our DFT code); the meta-GGA r²SCAN; or the GGA PBEsol. With less exact exchange a trapped carrier tends to spread further. The cell has 216 sites, on r²SCAN's lattice from our DFT code, with the Γ point alone, a cutoff of 400 eV and the PAW files Bi_d, C and Si_GW. The starting structure and the spin came from an earlier search over sites, shapes and spins, in r²SCAN and HSE06 in our DFT code. HSE06 relaxed it at that spin, aiming at forces under 0.05 eV/Å. Each method was then made self-consistent at that one structure and spin, from HSE06's orbitals. To show the one k-point's error, which is probably smaller in the hybrids, PBEsol was also run on a 2×2×2 Monkhorst–Pack mesh. The contact term includes VASP's perturbative term for the core's polarisation at C, which VASP finds with a GGA's potential in every method. It leaves out the frozen core's polarisation at Bi and Si. No quadrupole coupling is given for Bi, as the field gradient there depends too much on the PAW file or on spin–orbit coupling. The calculation is scalar-relativistic, with no spin–orbit coupling, and so has no g shift and no orbital term. It has no vibrations either. Nuclear spins, moments and abundances are from EasySpin's table, after Stone (IAEA INDC(NDS)-0658 and 0650).", "lab_check": "For nuclei other than transition-metal guests' own, the method passed its check against 73 measured couplings of 45 centres: HSE06's median error in a coupling's size was 7%, with 65 within 30%. DD-PBE0's was 7%, r²SCAN's 10% and PBEsol's 19%. HSE06's median error in 16 measured quadrupole couplings' sizes was 8%, and 58 of 71 centres had the point group of their source's model. Signs weren't checked, and many of the measured values were read from abstracts or from others' tables. Another 8 measured centres have no finished calculation.", "known_error": "In tests in HSE06 on a few centres, the largest coupling of the atom with the most spin changed by up to 7% in a cell twice as large (5 centres, in SiC, AlN, Si₃N₄ and HfO₂), by up to 3% with a higher cutoff and finer grids (9 centres), and by under 1% when relaxed further (10). In the first two of those tests, weaker couplings changed by up to 11% and 6%. All of those were at the Γ point. For five more centres in smaller cells of InGaZnO₄, In₂O₃ and ZnO, three of them at a mean-value point, the higher cutoff and finer grids changed none by over 4%. In narrower gaps the spin reaches further, and the errors are larger: for Se⁺ in Si, in PBEsol, 512 sites on a mesh changed the nearest Si's coupling by about 20%, and a weaker one by over a factor of two. Each PAW file was tested on a few small radicals or free ions, against all-electron X2C in PySCF in the same functional, with the coupling's operator by our own code. Each isotope below has VASP's error in a for the worst test with s-like spin, and for the worst with pure p or d spin, whose a comes from polarisation alone, where there was such a test. Those errors are percentages of the all-electron HSE06 value, and a positive one lies on the side away from zero. With p or d spin, much of r²SCAN's and PBEsol's difference from HSE06 in a is this error in the core's treatment, so b and the atoms' spins compare the functionals more fairly. The field gradients weren't tested in that way. Quadrupole couplings of B, Zn, Ga, Ge and In may be somewhat off. Searching 61 defects again, with three times the random moves, found a lower state at 7 of their 183 stable charges (4%).", "definitions": "Couplings are for H = S·A·I, with the state's whole spin S, and include the sign of the isotope's magnetic moment. The isotropic part a is the contact term. The axial part b is half of the dipolar principal value of largest size, so an axial tensor has a + 2b along its axis and a − b across it. At g = 2, 28.0 MHz splits a line by 1 mT. Vzz is the electric field gradient's principal value of largest size, and η is |Vxx − Vyy|/|Vzz|. In the methods other than HSE06, b and Vzz are from the principal values whose axes lie nearest to HSE06's. An atom's spin is the net spin, in electrons, of all the space that is nearer to it than to any other atom, so a vacancy's is shared among its neighbours. The parts by angular momentum are those within its PAW sphere, which misses much of a diffuse orbital and can take in some of a neighbour's. Places are in Å from the defect's middle. They and the axes are in the Cartesian frame of the primitive cell below. A small v is a vacancy.", "structure_in_HSE06": {"in_words": "One C lies 0.50 Å from a 4-fold site of Si, with 3 Si at 1.93 Å and 1 Bi at 2.60 Å. One Bi lies on a 4-fold site of Si, with 1 C at 2.60 Å and 3 Si at 2.65 Å. Those two atoms are 2.60 Å apart.", "atoms_as_element_x_y_z_spin": ["C 0.75 0.75 0.76 0.31", "Bi -0.75 -0.75 -0.76 0.08", "Si -0.62 1.72 1.72 0.01", "Si 1.72 -0.62 1.72 0.01", "Si 1.71 1.71 -0.61 0.01", "Si 0.55 -2.39 -2.38 0.08", "Si -2.39 0.56 -2.38 0.08", "Si -2.38 -2.38 0.56 0.08"]}, "spin_on_all_atoms_by_element": {"HSE06": {"Bi": 0.08, "C": 0.31, "Si": 0.61}, "DD-PBE0": {"Bi": 0.08, "C": 0.26, "Si": 0.66}, "r²SCAN": {"Bi": 0.06, "C": 0.3, "Si": 0.64}, "PBEsol": {"Bi": 0.08, "C": 0.21, "Si": 0.71}, "PBEsol on the mesh": {"Bi": 0.08, "C": 0.23, "Si": 0.68}}, "isotopes": {"²⁰⁹Bi": {"I": "9/2", "γ/2π_MHz/T": 6.962, "Q_barn": -0.516, "natural_abundance_percent": 100.0, "tests_on_radicals": {"with s-like spin": {"all_electron_a_in_HSE06_MHz": 4787, "VASP's_error_percent": {"HSE06": 11, "r²SCAN": 16, "PBEsol": 15}}, "with pure p spin": {"all_electron_a_in_HSE06_MHz": -1416, "VASP's_error_percent": {"HSE06": 11, "r²SCAN": 11, "PBEsol": 9}}, "VASP's_error_in_b_in_HSE06_percent": 3}}, "¹³C": {"I": "1/2", "γ/2π_MHz/T": 10.708, "natural_abundance_percent": 1.07, "tests_on_radicals": {"with s-like spin": {"all_electron_a_in_HSE06_MHz": 288, "VASP's_error_percent": {"HSE06": 1, "r²SCAN": 9, "PBEsol": 5}}, "with pure p spin": {"all_electron_a_in_HSE06_MHz": 83.2, "VASP's_error_percent": {"HSE06": 5, "r²SCAN": 40, "PBEsol": 19}}, "VASP's_error_in_b_in_HSE06_percent": 3}}, "²⁹Si": {"I": "1/2", "γ/2π_MHz/T": -8.465, "natural_abundance_percent": 4.6832, "tests_on_radicals": {"with s-like spin": {"all_electron_a_in_HSE06_MHz": -416, "VASP's_error_percent": {"HSE06": 1, "r²SCAN": -5, "PBEsol": 2}}, "with pure p spin": {"all_electron_a_in_HSE06_MHz": -145, "VASP's_error_percent": {"HSE06": 3, "r²SCAN": -15, "PBEsol": 8}}, "VASP's_error_in_b_in_HSE06_percent": -1}}}, "about_the_shells": "No symmetry was imposed on the runs. The approximate point group has those of the crystal's operations that keep the nearby atoms within 0.07 Å (0.2 Å in a flexible network, if its bonds match), and the main spins and their couplings within 15%, in HSE06 or on a mesh if one was run. Spins and tensors are averaged over it, since the supercell and its k-point often have less symmetry than the defect. Where they split like nuclei by more than that, the group found is too low. A shell is the nuclei of one element that lie about as far from the defect's middle and whose principal values match within about 5% of the largest, by symmetry or by chance. Its values are their mean, and its place, neighbours and axis are those of one of them. Only the defect's own atoms, those with the most spin and the most strongly coupled are given, and none that lies nearly as close to the defect's image in the next cell. The values are for one frozen structure, whose spin can be gathered on fewer atoms than ESR finds. A real centre that hops or tunnels between like distortions shows their average, and one on another of the host's sites may differ.", "approximate_point_group": "C3v", "shells": [{"nucleus": "²⁰⁹Bi", "count": 1, "role": "the defect's own", "place_Å": "-0.75 -0.75 -0.76", "from_the_nearest_atom_with_the_most_spin_Å": 2.6, "neighbours": "1 C at 2.60 Å and 3 Si at 2.65 Å", "spin_on_each_atom": {"HSE06": 0.077, "DD-PBE0": 0.08, "r²SCAN": 0.064, "PBEsol": 0.078, "PBEsol on the mesh": 0.083}, "spin_in_its_sphere_in_HSE06": {"s": 0.061, "p": -0.006, "d": 0.005}, "isotropic_a_MHz": {"HSE06": 7239, "DD-PBE0": 6531, "r²SCAN": 7005, "PBEsol": 5536, "PBEsol on the mesh": 5803}, "axial_b_MHz": {"HSE06": 26.8, "DD-PBE0": 33.9, "r²SCAN": 22.1, "PBEsol": 35.2, "PBEsol on the mesh": 37.6}, "principal_values_in_HSE06_MHz": [7292, 7212, 7212], "axis_of_b_in_HSE06": "0.58 0.58 0.58"}, {"nucleus": "¹³C", "count": 1, "role": "the defect's own and the one with the most spin in HSE06", "place_Å": "0.75 0.75 0.76", "neighbours": "3 Si at 1.93 Å and 1 Bi at 2.60 Å", "spin_on_each_atom": {"HSE06": 0.312, "DD-PBE0": 0.263, "r²SCAN": 0.296, "PBEsol": 0.213, "PBEsol on the mesh": 0.234}, "spin_in_its_sphere_in_HSE06": {"s": 0.022, "p": 0.16}, "isotropic_a_MHz": {"HSE06": 122, "DD-PBE0": 95.9, "r²SCAN": 134, "PBEsol": 73.8, "PBEsol on the mesh": 76.0}, "core's_part_of_a_in_HSE06_MHz": -31.7, "axial_b_MHz": {"HSE06": 27.5, "DD-PBE0": 23.4, "r²SCAN": 27.0, "PBEsol": 18.3, "PBEsol on the mesh": 20.5}, "principal_values_in_HSE06_MHz": [177, 94.4, 94.4], "axis_of_b_in_HSE06": "0.58 0.58 0.58"}, {"nucleus": "²⁹Si", "count": 3, "place_Å": "-2.38 -2.38 0.56", "from_the_nearest_atom_with_the_most_spin_Å": 4.42, "neighbours": "3 Si at 2.33 to 2.34 Å and 1 Bi at 2.65 Å", "spin_on_each_atom": {"HSE06": 0.082, "DD-PBE0": 0.079, "r²SCAN": 0.083, "PBEsol": 0.07, "PBEsol on the mesh": 0.074}, "spin_in_its_sphere_in_HSE06": {"s": 0.003, "p": 0.026, "d": 0.001}, "isotropic_a_MHz": {"HSE06": -23.1, "DD-PBE0": -18.1, "r²SCAN": -27.1, "PBEsol": -13.5, "PBEsol on the mesh": -16.9}, "axial_b_MHz": {"HSE06": -8.47, "DD-PBE0": -8.26, "r²SCAN": -8.78, "PBEsol": -7.29, "PBEsol on the mesh": -7.73}, "principal_values_in_HSE06_MHz": [-40.0, -14.9, -14.3], "axis_of_b_in_HSE06": "0.59 0.59 -0.55"}, {"nucleus": "²⁹Si", "count": 3, "place_Å": "0.46 -5.01 -5.00", "from_the_nearest_atom_with_the_most_spin_Å": 8.14, "neighbours": "4 Si at 2.35 to 2.36 Å", "spin_on_each_atom": {"HSE06": 0.015, "DD-PBE0": 0.015, "r²SCAN": 0.015, "PBEsol": 0.015, "PBEsol on the mesh": 0.014}, "spin_in_its_sphere_in_HSE06": {"s": 0.002, "p": 0.003, "d": 0.001}, "isotropic_a_MHz": {"HSE06": -18.8, "DD-PBE0": -18.3, "r²SCAN": -18.9, "PBEsol": -17.7, "PBEsol on the mesh": -15.9}, "axial_b_MHz": {"HSE06": -1.24, "DD-PBE0": -1.19, "r²SCAN": -1.26, "PBEsol": -1.05, "PBEsol on the mesh": -1.08}, "principal_values_in_HSE06_MHz": [-21.3, -18.0, -17.2], "axis_of_b_in_HSE06": "0.78 -0.44 -0.44"}, {"nucleus": "²⁹Si", "count": 3, "place_Å": "-0.89 4.54 4.54", "from_the_nearest_atom_with_the_most_spin_Å": 5.6, "neighbours": "4 Si at 2.35 to 2.36 Å", "spin_on_each_atom": {"HSE06": 0.009, "DD-PBE0": 0.009, "r²SCAN": 0.009, "PBEsol": 0.009, "PBEsol on the mesh": 0.008}, "spin_in_its_sphere_in_HSE06": {"s": 0.002, "p": 0.002}, "isotropic_a_MHz": {"PBEsol": -20.3, "PBEsol on the mesh": -14.1}, "axial_b_MHz": {"HSE06": -0.76, "DD-PBE0": -0.69, "r²SCAN": -0.77, "PBEsol": -0.58, "PBEsol on the mesh": -0.73}, "principal_values_in_HSE06_MHz": [-18.0, -15.9, -15.6], "axis_of_b_in_HSE06": "0.69 -0.51 -0.51"}, {"nucleus": "²⁹Si", "count": 3, "place_Å": "0.50 3.18 3.19", "from_the_nearest_atom_with_the_most_spin_Å": 3.45, "neighbours": "4 Si at 2.35 to 2.36 Å", "spin_on_each_atom": {"HSE06": 0.013, "DD-PBE0": 0.013, "r²SCAN": 0.013, "PBEsol": 0.013, "PBEsol on the mesh": 0.011}, "spin_in_its_sphere_in_HSE06": {"s": 0.001, "p": 0.002, "d": 0.001}, "isotropic_a_MHz": {"PBEsol": -10.0, "PBEsol on the mesh": -6.91}, "axial_b_MHz": {"HSE06": -0.84, "DD-PBE0": -0.76, "r²SCAN": -0.86, "PBEsol": -0.69, "PBEsol on the mesh": -0.59}, "principal_values_in_HSE06_MHz": [-13.4, -11.2, -10.6], "axis_of_b_in_HSE06": "0.81 0.42 0.42"}, {"nucleus": "²⁹Si", "count": 3, "caution": "Some of these results are doubtful; see the notes after them.", "place_Å": "-0.90 7.26 7.26", "from_the_nearest_atom_with_the_most_spin_Å": 9.35, "neighbours": "4 Si at 2.35 to 2.36 Å", "spin_on_each_atom": {"HSE06": 0.004, "DD-PBE0": 0.004, "r²SCAN": 0.004, "PBEsol": 0.004, "PBEsol on the mesh": 0.004}, "spin_in_its_sphere_in_HSE06": {"s": 0.001}, "isotropic_a_MHz": {"HSE06": -11.2, "DD-PBE0": -12.3, "r²SCAN": -11.8, "PBEsol": -12.5, "PBEsol on the mesh": -3.75}, "axial_b_MHz": {"HSE06": -0.13, "DD-PBE0": -0.13, "r²SCAN": -0.18, "PBEsol": -0.11, "PBEsol on the mesh": -0.01}, "principal_values_in_HSE06_MHz": [-11.5, -11.2, -11.0], "axis_of_b_in_HSE06": "1.00 0.00 0.00", "notes_on_the_results": {"caution": ["Between the one k-point and the mesh, PBEsol differs by over a third in this shell's largest hyperfine coupling, so every method is rough there."]}}, {"nucleus": "²⁹Si", "count": 3, "place_Å": "-0.92 -3.66 -3.66", "from_the_nearest_atom_with_the_most_spin_Å": 6.46, "neighbours": "4 Si at 2.33 to 2.36 Å", "spin_on_each_atom": {"HSE06": 0.016, "DD-PBE0": 0.016, "r²SCAN": 0.013, "PBEsol": 0.015, "PBEsol on the mesh": 0.016}, "spin_in_its_sphere_in_HSE06": {"d": 0.002}, "isotropic_a_MHz": {"HSE06": -3.88, "DD-PBE0": -2.69, "r²SCAN": -2.1, "PBEsol": -1.54, "PBEsol on the mesh": -0.25}, "axial_b_MHz": {"HSE06": -0.81, "DD-PBE0": -0.72, "r²SCAN": -0.66, "PBEsol": -0.57, "PBEsol on the mesh": -0.71}, "principal_values_in_HSE06_MHz": [-5.51, -3.58, -2.55], "axis_of_b_in_HSE06": "0.87 0.35 0.35"}], "agreement_between_methods": {"about": "Each is against HSE06. The overlap is 1 − Σ|s − s′|/Σ(|s| + |s′|) over all atoms, and is 1 where their spins are the same. The counts and the mean are over the shells above that have a principal value of 5 MHz or more in HSE06, and the mean is of the changes' sizes, in the principal value whose axis lies nearest to that of HSE06's largest.", "DD-PBE0": {"overlap_of_the_atoms'_spins": 0.94, "shells_with_the_same_sign_of_a": "8 of 8", "same_strongest_shell": true, "mean_change_in_the_largest_principal_value_percent": 12}, "r²SCAN": {"overlap_of_the_atoms'_spins": 0.96, "shells_with_the_same_sign_of_a": "8 of 8", "same_strongest_shell": true, "mean_change_in_the_largest_principal_value_percent": 9}, "PBEsol": {"overlap_of_the_atoms'_spins": 0.87, "shells_with_the_same_sign_of_a": "8 of 8", "same_strongest_shell": true, "mean_change_in_the_largest_principal_value_percent": 24}}, "host_crystal": {"space_group": "Fd-3m", "primitive_cell_Å": ["0.0000 2.7221 -2.7221", "-2.7221 -2.7221 0.0000", "0.0000 2.7221 2.7221"], "supercell_matrix": [[-3, -6, -3], [-3, 0, 3], [-3, 0, -3]], "nearest_image_Å": 16.3}, "run_times": ["a rough start in PBEsol or PBEsol+U, an HSE06 relaxation, and the couplings in HSE06 and then in the three other methods, and in PBEsol on a mesh, in VASP (216 atoms): 5,492 s on 32 vCPUs (AMD EPYC)."]}